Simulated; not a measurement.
{"formula": "Ag7AsS6", "space_group": "P2_13", "property": "the gap and the moments in HISS, a hybrid with two range separations", "method": {"name": "a middle-range hybrid, starting from the crystal as relaxed in r²SCAN", "program": "dft", "run_in": "HISS", "in_general": "HISS has exact exchange only at middle range (Lucero et al., 2012). Spin–orbit coupling and zero-point motion are left out. Allowing for those, in our tests it usually beat HSE06 in main-group semiconductors above 1.5 eV (tetrahedral ones mostly within 0.3), copper and silver halides, and wide-gap ionic crystals, though there it stays too narrow. Narrower gaps were too wide, and transition-metal oxides' by up to 3 eV. The DFT code gives the levels and the moments, and our own scripts find the band edges among them.", "caveats": ["The authors of HISS fitted its three parameters partly to the band gaps of a small set of solids, and this crystal may have been among them."]}, "notes": ["The DFT code calculated the crystal as relaxed in r²SCAN, with no atom moved, in HISS, which has exact exchange only at middle range, on PBE: at most 36%, where two electrons are 0.8 Å apart, and none where they meet or are far apart."], "structure": {"cell": {"a": 10.51}, "sites": [["Ag", "4a", 0.349, 0.349, 0.349], ["Ag", "12b", 0.0126, 0.2792, 0.0097], ["Ag", "12b", 0.0742, 0.8998, 0.7353], ["As", "4a", 0.7482, 0.7482, 0.7482], ["S", "4a", 0.217, 0.217, 0.217], ["S", "4a", 0.4819, 0.4819, 0.4819], ["S", "4a", 0.8691, 0.8691, 0.8691], ["S", "12b", 0.1294, 0.1219, 0.8631]], "relaxed_in": "r²SCAN", "starting_structure": "a measured one from the Crystallography Open Database"}, "values": {"band_gap_by_HISS_in_eV": 1.92, "excess_of_the_least_direct_gap_over_the_band_gap_by_HISS_in_eV": 0}, "notes_on_the_results": {"notes": ["Band gap (HISS): 1.92 eV, direct, at Γ. r²SCAN's own gap is 0.83 eV, and direct."]}, "run_times": {"this_calculation": ["HISS single point with band energies (56 atoms, 4 k-points, bands at 3 k-points): 8.9 min on 32 vCPUs (Intel Xeon)."]}}